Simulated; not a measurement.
{"formula": "Sc4In3Al", "space_group": "P4/mmm", "property": "surface energy and work function", "of": {"face": "(1 0 0)", "termination": "half a plane of Sc, with In3Al at 1.58 Å beneath it as cut"}, "method": {"name": "r²SCAN on a slab", "program": "dft", "known_error": "In our r²SCAN tests on four faces of Fe and Ni, work functions were 0.25 to 1.0 eV too low, and Fe's mean surface energy matched measurement; other magnets' are untested."}, "notes": ["The slab was started in the crystal's magnetic order, and no other was tried at the face.", "The surface stress is rough: in our test on one face of a metal, it went from 0.8 to 1.9 N/m with the mesh and the thickness.", "The moments are sizes, for each element's outermost atoms, however deep those lie. Each is within a sphere whose radius is about 0.4 of its atom's shortest bond, so a change in that bond at the face changes the value by that alone.", "The cut leaves half of one plane on each side, and a face that ends in a whole plane can have very different values.", "The slab is bare and stoichiometric. A learned potential (PET-OMat) chose its cut and starting positions, from which r²SCAN relaxed it. A reconstruction may have been missed, and no other thickness was tried.", "The remaining notes are on the crystal's structure and ground state.", "r²SCAN can give a metal moments that are too large, or that the real one lacks, and can choose the wrong order."], "caution": "The crystal's structure or ground state is in some doubt; see the notes after the results.", "values": {"surface_energy_J_per_m2": 1.45, "work_function_eV": 3.32, "tensile_surface_stress_averaged_over_directions_N_per_m": 0.4, "outer_atoms_move_out_from_slab_middle_A": {"Sc": {"least": -0.24, "greatest": -0.11}}, "moment_within_spheres_of_topmost_atoms_μB": {"Sc": 0.48}, "their_moment_within_spheres_in_the_crystal_μB": {"Sc": 0.34}}, "structure": {"cell": {"a": 3.157, "c": 17.278}, "sites": [["Sc", "2g", 0, 0, 0.128], ["Sc", "2g", 0, 0, 0.3845], ["In", "1c", 0.5, 0.5, 0], ["In", "2h", 0.5, 0.5, 0.2551], ["Al", "1d", 0.5, 0.5, 0.5]], "relaxed_in": "r²SCAN", "starting_structure": "a calculated one from the Alexandria database", "slab": {"atoms": 32, "thickness_A": 12.6, "surface_cell": {"a": 3.16, "b": 17.28, "gamma": 90.0}}}, "ground_state": {"method": "r²SCAN", "program": "dft", "energy_above_hull_meV_per_atom": 6, "magnetic_order": "antiferromagnetic", "kind_of_order_is_decided_in_this_method": false}, "notes_on_the_results": {"notes": ["The cut breaks 22.0 Sc–In (3.13 to 3.16 Å), 7.3 Sc–Al (2.99 Å), 7.3 Sc–Sc (3.16 Å), 5.5 In–In (3.16 Å) and 1.8 Al–Al (3.16 Å) bonds per nm², for the two new faces together.", "Another cut of this face gives 1.43 J/m², as the mean of its two sides.", "The remaining notes are on the crystal's structure and ground state.", "The magnetic order is undecided, since the lowest states are too close to rank with confidence."]}, "run_times": {"this_property": ["The learned potential PET-OMat, first guess at the structure, which DFT may not use (8 atoms): 11 s on 4 vCPUs (AMD EPYC).", "The learned potential PET-OMat, screening and relaxations of candidate slabs, 4 runs (at most 96 atoms): from 20 s (1 face) to 2.3 min (15 faces) on 16 vCPUs (AMD EPYC), summing to 3.6 min.", "r²SCAN relaxation in a fixed cell, 5 runs (spin-polarised, cell with vacuum): from 22 s (8 atoms, 144 k-points, 4 steps) to 7.6 min (32 atoms, 36 k-points, 5 steps) on 16 vCPUs, summing to 17 min.", "r²SCAN single point, 7 runs (spin-polarised): from 30 s (8 atoms, 1,296 k-points) to 9.5 min (32 atoms, 72 k-points, cell with vacuum) on 16 vCPUs, summing to 21 min.", "r²SCAN single point (8 atoms, 324 k-points, spin-polarised, cell with vacuum): 2.1 min on 4 vCPUs (Intel Xeon).", "Together these used 11 vCPU-hours.", "These runs were for 5 cuts of its faces together."]}}